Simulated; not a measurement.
{"formula": "CePS4", "space_group": "I4_1/acd", "property": "a calculation that gave no result", "of": {"calculation": "small strains"}, "method": {"name": "small strains, for the crystal as relaxed in r²SCAN", "program": "The DFT code for the ground state"}, "notes": ["The remaining notes are on the crystal's structure and ground state.", "r²SCAN leaves the 4f electron of trivalent Ce at the Fermi level, which can make an insulator a metal. A partly filled 4f shell has several states in r²SCAN, and a calculation can end in one that is up to 0.1 eV per atom above the lowest.", "r²SCAN can choose the wrong magnetic order, or give one to a crystal that really has none."], "caution": "The crystal's structure or ground state is in some doubt; see the notes after the results.", "structure": {"origin_choice": 2, "cell": {"a": 11.044, "c": 19.434}, "sites": [["Ce", "8a", 0, 0.25, 0.375], ["Ce", "8b", 0, 0.25, 0.125], ["P", "16e", 0.036, 0, 0.25], ["S", "32g", 0.068, 0.0022, 0.8367], ["S", "32g", 0.0945, 0.1143, 0.0021]], "relaxed_in": "r²SCAN", "starting_structure": "a calculated one from the Materials Project"}, "ground_state": {"method": "r²SCAN", "program": "dft", "energy_above_hull_meV_per_atom": 0, "magnetic_order": "antiferromagnetic"}, "notes_on_the_results": {"notes": ["It was stopped before it finished.", "The remaining notes are on the crystal's structure and ground state.", "Learned potentials relaxed some other structures of this formula and put them higher, and DFT didn't calculate them, so one may still be lower.", "Beside the open 4f shell of trivalent Ce, the gap in r²SCAN usually opens at the 4f levels, and one of this size was typically a third of HSE06's in our tests."]}, "run_times": {"this_calculation": ["r²SCAN relaxation in a fixed cell, with its SCF unconverged, 13 runs (96 atoms, 32 k-points, spin-polarised): 17 to 27 min each on 32 vCPUs (AMD EPYC), summing to 5.0 h.", "r²SCAN relaxation in a fixed cell, 11 runs (96 atoms, 32 k-points, spin-polarised): from 2.4 h (5 steps) to 6.8 h (7 steps) on 32 vCPUs, summing to 58 h.", "Together these used 2002 vCPU-hours."]}}